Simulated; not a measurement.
{"formula": "YPt7Ge2", "space_group": "I4/mmm", "property": "optical response and colour of a metal", "method": {"name": "r²SCAN", "program": "dft", "known_error": "In our tests on 21 metals, its reflectance near 633 nm missed the measured one by 4 percentage points in the median, but by 19 to 28 in copper, TiN and AuAl₂, and in an earlier test by 38 in VN."}, "notes": ["The spectrum is that of independent particles, without local fields or spin–orbit coupling. The free electrons' damping isn't calculated, but taken as 0.1 eV. The transitions between bands are smeared by 0.1 eV, and their lifetimes, which would smooth peaks and dips, are left out.", "A reflectance is a flat surface's at normal incidence, and the colour is that of its mirror reflection in daylight. They and ε are means over polarisations. The film is free-standing and has that mean ε, and the sunlight is AM1.5G. The sphere is far smaller than the wavelength, and a value for a range is a mean over photon energy.", "The lowest plasmon is taken as the first energy at which ε₁ rises through zero with an ε₂ under 2, or under 5 if that zero is sharp. The strongest peak of energy loss can lie far higher. Over 8 eV ε₁ often grazes zero, so the plasmon can be many eV wide, and another zero could have counted. Its energy hasn't been tested against measurement."], "values": {"unscreened_plasma_energy_of_free_electrons_eV": 4.26, "least_unscreened_plasma_energy_over_polarisations_eV": 3.77, "polarisation_of_plasmon_and_onset": "across c", "lowest_plasmon_eV": 18.94, "interband_onset_eV": null, "reflectance_percent": {"450 nm": 57, "550 nm": 54, "633 nm": 56, "650 nm": 56}, "permittivity_at_633_nm": {"ε1": 4.8, "ε2": 27}, "interband_ε2": {"0.5 eV": 59, "0.75 eV": 39, "1 eV": 26, "1.25 eV": 20, "1.5 eV": 23, "2 eV": 26, "3 eV": 17, "5 eV": 8.1}, "colour_CIELAB": {"L*": 79, "a*": 2, "b*": -2, "C*": 3}, "sunlight_absorbed_by_an_opaque_piece_percent": 43, "daylight_through_a_10_nm_film_percent": 18, "width_of_hyperbolic_range_eV": 0.0, "absorption_of_a_small_sphere_in_water_um2_per_um3": {"400 to 700 nm": 12, "700 to 1350 nm": 5.3}, "mean_interband_ε2_from_800_to_2500_nm": 31}, "structure": {"cell": {"a": 4.06, "c": 20.427}, "sites": [["Y", "2a", 0, 0, 0], ["Pt", "2b", 0, 0, 0.5], ["Pt", "4d", 0, 0.5, 0.25], ["Pt", "8g", 0, 0.5, 0.1035], ["Ge", "4e", 0, 0, 0.3249]], "relaxed_in": "r²SCAN", "starting_structure": "a calculated one from the Alexandria database"}, "ground_state": {"method": "r²SCAN", "program": "dft", "energy_above_hull_meV_per_atom": 10, "magnetic_order": "none"}, "notes_on_the_results": {"notes": ["The free electrons' plasma energy is 4.26 eV (4.5 across c and 3.8 along c). The plasmon is given for light polarised across c, where the crystal conducts best. That polarisation's ε₁ first rises through zero at 1.17 eV, but with an ε₂ of 22 that is too damped to count as a plasmon. The lowest zero that is sharp, or has little loss, is the plasmon at 18.94 eV.", "Up to 8 eV, the mean ε₂ of the transitions between bands has a local peak of 27 at 1.9 eV. For light polarised across c, the ε₂ of the transitions between bands is already over 1 at 0.3 eV, the lowest energy that is looked at, so no onset is given. A clear window, in which it stays under 1 just above the plasmon, is looked for only where the plasmon lies under 5 eV.", "The absorption of a small sphere of it in water has no strong, clear peak between 0.5 and 5 eV, but rises to 60 μm² per μm³ by 5 eV. The sphere's plasmon needs ε₁ near −3.5 and a small ε₂.", "From 4.18 eV to 4.85 eV, ε₁ is negative for one polarisation and positive for another, and that is the widest of several such stretches. But to count as hyperbolic it has to be larger in size than ε₂ in both, and no such range is 0.05 eV wide. Within that stretch it comes nearest at 4.32 eV, where ε is −0.99 + 10i across c and 0.38 + 8.3i along c."]}, "run_times": {"this_property": ["r²SCAN single point with independent-particle optics (10 atoms, 512 k-points, 175 bands, k·p interpolation between the k-points): 2.2 min on 4 vCPUs (AMD EPYC)."]}}